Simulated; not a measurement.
{"formula": "C9H15NO8", "space_group": "P2_1", "property": "spin–orbit splittings at the band edges", "method": {"name": "r²SCAN with spin–orbit coupling", "program": "dft", "known_error": "In our tests on 11 semiconductors with no atom heavier than tellurium, r²SCAN's split-off energies were typically 5% under the measured ones (in Carrier and Wei, arXiv:cond-mat/0403409), while its gaps are usually too narrow, and its spin splittings have had only one test against measurement (Sakano et al., arXiv:1205.3005)."}, "notes": ["The bands, and so the gap, were made self-consistent with spin–orbit coupling, with no atom moved.", "Coordinates of k are in the reciprocal axes of the conventional cell.", "The remaining notes are on the crystal's structure and ground state.", "In a crystal of molecules, the gap in r²SCAN+rVV10 was typically 35 to 45% narrower than by G₀W₀ in our tests."], "values": {"r²SCAN_gap_without_the_coupling_eV": 3.42, "r²SCAN_gap_with_the_coupling_eV": 3.42, "valence_top_at": "zone-boundary point k = (0.5, 0, −0.5)", "conduction_bottom_at": "zone-boundary point k = (0.5, 0, −0.5)", "valence_spin_splitting_meV": 0, "valence_spin_splitting_coefficient_α_eV_Å": "under 0.05", "conduction_spin_splitting_meV": 0, "conduction_spin_splitting_coefficient_α_eV_Å": "under 0.05"}, "structure": {"cell": {"a": 5.061, "b": 8.362, "c": 12.889, "beta": 95.35}, "sites": [["C", "2a", 0.0322, 0, 0.4061], ["C", "2a", 0.0645, 0.419, 0.7657], ["C", "2a", 0.1051, 0.0116, 0.2969], ["C", "2a", 0.1433, 0.9322, 0.5917], ["C", "2a", 0.1603, 0.4875, 0.1912], ["C", "2a", 0.2485, 0.3485, 0.7], ["C", "2a", 0.2434, 0.926, 0.4846], ["C", "2a", 0.3812, 0.6233, 0.0521], ["C", "2a", 0.4246, 0.0903, 0.0276], ["H", "2a", -0.0446, 0.8658, 0.5898], ["H", "2a", 0.0238, 0.6164, 0.564], ["H", "2a", 0.009, 0.4368, 0.1353], ["H", "2a", 0.0614, 0.9285, 0.0948], ["H", "2a", 0.1029, 0.0564, 0.6109], ["H", "2a", 0.099, 0.6046, 0.2171], ["H", "2a", 0.2032, 0.4084, 0.2572], ["H", "2a", 0.1799, 0.6168, 0.014], ["H", "2a", 0.3408, 0.1224, 0.2034], ["H", "2a", 0.393, 0.7568, 0.4009], ["H", "2a", 0.3991, 0.7717, 0.6484], ["H", "2a", 0.4245, 0.9981, 0.4841], ["H", "2a", 0.4131, 0.743, 0.0838], ["H", "2a", 0.4667, 0.3961, 0.1139], ["H", "2a", 0.449, 0.047, 0.8051], ["O", "2a", 0.0889, 0.3852, 0.8682], ["O", "2a", 0.1988, 0.3997, 0.6006], ["O", "2a", 0.2681, 0.9752, 0.0127], ["O", "2a", 0.2925, 0.7637, 0.462], ["O", "2a", 0.3095, 0.1027, 0.2803], ["O", "2a", 0.3308, 0.8728, 0.6708], ["O", "2a", 0.4382, 0.1828, 0.1054], ["O", "2a", 0.4319, 0.2543, 0.7219], ["N", "2a", 0.4081, 0.5073, 0.1393]], "relaxed_in": "r²SCAN+rVV10", "starting_structure": "a measured one from the Crystallography Open Database"}, "ground_state": {"method": "r²SCAN+rVV10", "program": "dft", "energy_above_hull_meV_per_atom": 194, "magnetic_order": "none"}, "notes_on_the_results": {"notes": ["Without the coupling, neither edge is a threefold level that lies clear of the other bands, so no split-off energy is given.", "Spins at the valence edge: the band's two branches lie within 1 meV of each other. Near the zone-boundary point k = (0.5, 0, −0.5) they have no splitting that is linear in k, or one with a coefficient under 0.05 eV Å.", "Spins at the conduction edge: the band's two branches lie within 1 meV of each other. Near the zone-boundary point k = (0.5, 0, −0.5) they have no splitting that is linear in k, or one with a coefficient under 0.05 eV Å."]}, "run_times": {"this_property": ["r²SCAN single point, 2 runs (66 atoms): 10 s (24 k-points) and 22 s (72 k-points) on 16 vCPUs (AMD EPYC).", "r²SCAN single point with band energies, 2 runs (66 atoms, 24 k-points): 12 s (bands at 5 k-points) and 26 s (bands at 50 k-points) on 16 vCPUs (AMD EPYC).", "r²SCAN+SOC single point with band energies (66 atoms, 24 k-points, with a search for the band edges over many further k-points): 1.9 min on 16 vCPUs (AMD EPYC).", "Together these used 50 vCPU-minutes."]}}